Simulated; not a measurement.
{"formula": "Pt4AlSi3", "space_group": "Pm", "property": "relaxed structure and formation energy", "method": {"name": "r²SCAN", "program": "our DFT code", "known_error": "On alloys and other crystals with few anions or none in our tests, it missed measured formation enthalpies by 0.05 eV per atom and volumes by 1.5% on average. Its competing phases and elements may have used any of our builds. Put on one zero, their energies agreed within 0.13 meV per atom in nine of ten, but about one magnetic run in fifty ended in another state."}, "notes": ["A learned potential took the relaxation's first steps, and DFT finished it. No distortion of lower symmetry was looked for, except any that an order of spins or orbitals brings, so the crystal may be unstable against one.", "The values with spin–orbit coupling rest on a further run, with no atom moved. All the others leave it out. In our tests on six compounds, our DFT code and VASP differed by 0.01 eV per atom on average in the coupling's effect on the formation energy.", "The hull is built from a list of measured and predicted phases of these elements, in the same method. Most of those were relaxed by a learned potential and then loosely by DFT, which in a few left the potential's cell as it was.", "In our tests the cohesive energies of 22 transition metals missed by 0.4 eV per atom on average, and a compound carries its elements' errors in proportion.", "The states at the Fermi level are averaged over about 0.1 eV.", "A label such as Pt1 counts that element's sites, in the structure's order.", "The formation energy is relative to fcc Pt, fcc Al and diamond Si.", "Our list of phases has no other structure of this formula, so none was compared."], "values": {"formation_energy_eV_per_atom": -0.814, "energy_above_hull_meV_per_atom": 0, "cohesive_energy_eV_per_atom": 5.85, "band_gap_eV": 0.0, "states_at_fermi_level_per_eV_per_atom": 0.2, "unenhanced_sommerfeld_coefficient_mJ_per_K2_per_mol_of_atoms": 0.46, "density_g_per_cm3": 12.22, "volume_Å3_per_atom": 15.14, "magnetic_order": "none", "formation_energy_with_spin_orbit_eV_per_atom": -0.789, "band_gap_with_spin_orbit_eV": 0.0, "states_at_fermi_level_with_spin_orbit_per_eV_per_atom": 0.2, "dimensions_of_bonding": 3, "is_polar": true, "nearest_neighbours_Å": {"Pt–Si": 2.39, "Pt–Al": 2.49}, "neighbours": {"Pt1 and Pt2": "5 Si at 2.44 to 2.68 Å, 1 Al at 2.50 to 2.56 Å and 4 Pt at 2.83 to 2.99 Å", "Pt3": "4 Si (1 at 2.39, 1 at 2.54 and 2 at 2.60 Å), 2 Al at 2.49 Å and 4 Pt (1 at 2.84, 2 at 2.92 and 1 at 2.94 Å)", "Pt4": "4 Si (1 at 2.42, 2 at 2.45 and 1 at 2.57 Å), 2 Al at 2.63 Å and 4 Pt (1 at 2.84, 1 at 2.94 and 2 at 2.99 Å)", "Al": "6 Pt at 2.49 to 2.63 Å and 2 Si at 2.84 Å", "Si1 and Si3": "6 Pt at 2.39 to 2.65 Å and 2 Si at 2.88 Å", "Si2": "6 Pt at 2.42 to 2.68 Å and 2 Al at 2.84 Å"}, "shortest_distances_of_other_pairs_Å": {"Al–Al": 3.6}, "lowest_mixture_of_other_formulas": [{"formula": "PtSi", "space_group": "Pnma", "share_of_atoms": 0.75, "formation_energy_eV_per_atom": -0.69, "structure_is_from": "the Materials Project"}, {"formula": "PtAl", "space_group": "P2_13", "share_of_atoms": 0.25, "formation_energy_eV_per_atom": -1.11, "structure_is_from": "the Materials Project"}], "energy_above_that_mixture_meV_per_atom": -19}, "structure": {"cell": {"a": 5.579, "b": 3.603, "c": 6.026, "beta": 90.29}, "sites": [["Pt", "1a", 0, 0, 0], ["Pt", "1a", 0.4956, 0, 0.9005], ["Pt", "1b", -0.0022, 0.5, 0.3807], ["Pt", "1b", 0.4891, 0.5, 0.5045], ["Al", "1a", 0.8147, 0, 0.61], ["Si", "1a", 0.316, 0, 0.281], ["Si", "1b", 0.1676, 0.5, 0.7726], ["Si", "1b", 0.6761, 0.5, 0.1161]], "relaxed_in": "r²SCAN", "before_relaxation": {"source": "a guess, made by putting other elements into another crystal's structure, and relaxing or resizing it with learned potentials", "space_group": "Pm", "cell": {"a": 5.624, "b": 3.583, "c": 6.051, "beta": 90.25}, "sites": [["Pt", "1a", 0, 0, 0], ["Pt", "1a", 0.4953, 0, 0.9008], ["Pt", "1b", 0.0005, 0.5, 0.3795], ["Pt", "1b", 0.4905, 0.5, 0.5044], ["Al", "1a", 0.8151, 0, 0.6106], ["Si", "1a", 0.3176, 0, 0.2781], ["Si", "1b", 0.1694, 0.5, 0.7705], ["Si", "1b", 0.6767, 0.5, 0.1191]]}}, "notes_on_the_results": {"notes": ["The relaxed crystal is itself among the listed phases, one built by analogy with a form of Pt₄GeSi₃.", "No lower state came from starting with parallel spins."]}, "run_times": {"relaxation_and_ground_state": ["The learned potential PET-MAD, first guess at the structure, which DFT may not use (8 atoms): 16 s on 4 vCPUs (AMD EPYC).", "Our DFT code, r²SCAN single point, 4 runs (8 atoms): from 11 s (72 k-points, spin-polarised) to 28 s (280 k-points, spin-polarised, light settings) on 4 vCPUs (AMD EPYC), summing to 79 s.", "Our DFT code, r²SCAN single point (8 atoms, 672 k-points): 11 s on 16 vCPUs (AMD EPYC).", "Our DFT code, r²SCAN relaxation, 2 runs (8 atoms): 13 s (320 k-points, 7 steps) and 21 s (672 k-points, 5 steps) on 16 vCPUs (AMD EPYC).", "Our DFT code, r²SCAN single point with band energies (8 atoms, 400 k-points, bands at 486 k-points): 14 s on 16 vCPUs (AMD EPYC).", "Our DFT code, r²SCAN single point with density of states (8 atoms, 160 k-points, 1,280-point k-mesh for the density of states): 12 s on 16 vCPUs (AMD EPYC).", "Our DFT code, r²SCAN+SOC single point with density of states (8 atoms, 160 k-points, 1,280-point k-mesh for the density of states): 36 s on 16 vCPUs (AMD EPYC).", "Together these used 35 vCPU-minutes."]}}